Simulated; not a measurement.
{"material": "amorphous Ge₁₉Se₄₉S₃₂", "nominal_atomic_percent": {"Ge": 19.0, "S": 32.0, "Se": 49.0}, "how_its_cells_were_made": "A learned potential (a NEP) cooled 6 melts of about 100 atoms (starting temperature 1200 K) at 0.7 K/ps, under 0.3 GPa, and another, PET-MAD, annealed them. VASP, in r²SCAN+rVV10 without spin, then relaxed each glass's atoms and volume at 0 K. The melts were cooled under a load, which was chosen to bring six trial glasses near their measured densities. So fast a quench leaves more disorder than a real glass has, and the composition may really crystallise or unmix.", "cell": "Number 1 of 6. One cell's values scatter about the glass's.", "atoms_in_the_cell": {"Ge": 19, "S": 32, "Se": 49}, "structure": {"method": "A learned potential's quench, last relaxed in r²SCAN+rVV10 by our DFT code.", "cubic_cell_side_angstrom": 14.308, "positions_angstrom": {"Ge": [[4.55, 8.92, 2.16], [5.14, 10.63, 9.35], [11.18, 14.25, 4.39], [0.99, 13.83, 1.64], [8.65, 5.37, 8.43], [3.77, 3.99, 12.07], [0.53, 12.7, 4.66], [11.56, 12.95, 11.4], [7.5, 8.54, 8.27], [1.3, 3.09, 10.56], [3.43, 3.81, 5.37], [0.34, 0.25, 12.53], [7.99, 0.8, 4.84], [4.72, 9.88, 12.87], [7.31, 10.08, 1.02], [11.84, 4.48, 8.72], [4.9, 13.73, 7.64], [9.03, 0.07, 11.93], [11.4, 6.92, 0.61]], "S": [[7.45, 7.84, 1.37], [9.19, 7.79, 5.34], [6.88, 0.31, 8.24], [11.03, 8.39, 6.08], [3.74, 11.9, 13.14], [9.02, 11.25, 1.83], [6.15, 7.56, 2.96], [2.97, 8.98, 3.75], [13.44, 6.95, 13.93], [3.23, 0.86, 7.13], [13.03, 8.72, 12.96], [5.25, 12.03, 6.16], [1.94, 5.08, 11.35], [1.33, 3.1, 4.98], [13.84, 6.01, 3.69], [1.1, 9.5, 8.92], [14.22, 6.78, 7.25], [12.71, 11.48, 10.21], [12.23, 1.39, 1.51], [6.04, 14.3, 4.03], [2.14, 13.82, 3.58], [7.77, 9.04, 6.08], [5.54, 10.91, 2.1], [0.83, 3.27, 8.36], [9.7, 12.28, 12.43], [10.78, 4.42, 10.72], [5.73, 7.12, 8.48], [9.16, 7.39, 9.22], [3.63, 6.05, 5.57], [13.89, 1.0, 2.6], [9.23, 13.27, 5.04], [10.32, 4.74, 7.1]], "Se": [[4.3, 12.78, 9.72], [0.53, 11.53, 1.23], [5.58, 5.32, 11.31], [12.77, 13.43, 13.38], [0.7, 4.19, 3.17], [10.75, 10.39, 0.75], [3.3, 1.88, 11.03], [13.08, 2.56, 8.05], [7.06, 10.27, 12.97], [1.25, 13.17, 10.82], [1.81, 7.56, 7.95], [4.58, 10.13, 7.09], [1.85, 11.87, 6.41], [4.13, 8.98, 10.73], [8.74, 3.75, 10.19], [9.08, 2.61, 3.75], [7.53, 1.92, 6.87], [5.14, 1.51, 2.68], [1.69, 11.47, 12.36], [6.66, 0.06, 11.81], [5.78, 5.07, 0.48], [4.03, 3.53, 0.1], [2.52, 6.82, 3.73], [6.63, 5.56, 7.17], [11.13, 4.79, 1.59], [13.12, 6.42, 9.19], [7.1, 4.56, 12.95], [11.05, 2.21, 4.98], [2.11, 0.52, 14.13], [13.78, 11.09, 3.29], [5.13, 3.6, 3.71], [3.76, 8.25, 0.01], [10.94, 13.96, 2.05], [4.03, 2.91, 7.52], [9.66, 1.67, 13.59], [12.98, 13.66, 5.86], [7.66, 1.62, 0.6], [0.06, 10.58, 7.38], [10.56, 0.41, 10.14], [11.36, 10.48, 5.56], [10.3, 11.55, 7.45], [6.76, 13.92, 14.13], [11.69, 5.51, 3.76], [11.39, 8.66, 2.22], [13.72, 2.26, 11.72], [7.49, 10.54, 9.54], [11.42, 8.08, 11.62], [11.04, 10.34, 9.28], [9.81, 7.29, 13.2]]}}, "density": {"method": "The volume that VASP's r²SCAN+rVV10 gave after the learned potential's quench.", "known_error": "It was about 4% under the measured density in 32 chalcogenide glasses and films.", "g_per_cm3": 3.56}, "thermal_conductivity": {"method": "Calculated by the harmonic theory of Allen and Feldman, in r²SCAN+rVV10 without spin, by our plane-wave PAW DFT code. That relaxed the cell's atoms again at its volume, to 0.003 eV/Å, and found its force constants by perturbation theory, at 300 eV and Γ. They were interpolated to 4×4×4 wavevectors, with the long-ranged forces of the Born charges. A mode's diffusivity sums its couplings to the others by the heat flux, and we gave that sum's delta function a Gaussian's standard deviation of 0.47 meV, which is four spacings of the lower half of the modes. The modes have Bose–Einstein statistics, and the structure is frozen at every temperature. Anharmonicity, the long free paths of sound waves, any electrons' heat and a film's interfaces are left out.", "known_error": "It usually reads low, and it failed its check on changes. For about 35 chalcogenide glasses and films at room temperature, it gave a median of about 0.75 of the measured value, and 0.6 to 1.15 for eight in ten. Most bulk selenides read about 0.7, as did Ge₂Sb₂Te₅, the best-measured film, while one laboratory's films and two Te-rich glasses mostly read high. It followed the changes among bulk Ge–Ga–Se glasses, but among like tellurides it did worse than assuming none. Other temperatures are unchecked, and many such glasses soften or crystallise below 600 K.", "at_300_k_w_per_m_k": 0.128, "along_x_y_and_z_at_300_k_w_per_m_k": [0.138, 0.122, 0.126], "by_temperature_w_per_m_k": {"100 K": 0.117, "150 K": 0.123, "200 K": 0.126, "250 K": 0.127, "300 K": 0.128, "400 K": 0.129, "500 K": 0.13, "600 K": 0.13}}, "dielectric_response": {"method": "Perturbation theory in r²SCAN+rVV10 by our DFT code, on one shifted k-point, with the ions' part from the harmonic modes at Γ. One soft mode can dominate that part in a cell.", "known_error": "These weren't checked against measurements, and defect levels in a quenched cell's gap can inflate them. In 99 chalcogenide cells the electronic constant was a median 6% above that of a method in VASP, and the static one 9%.", "electronic_dielectric_constant": 5.67, "static_dielectric_constant": 6.97, "mean_born_charges_e": {"Ge": 2.37, "S": -0.77, "Se": -0.42}}, "run_times": ["r²SCAN+rVV10 relaxation, perturbation theory with a field and Allen–Feldman sums in our DFT code (100 atoms): 1,041 s on 16 vCPUs (AMD EPYC)."]}